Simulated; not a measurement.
{"formula": "Ni2NbAl", "space_group": "Fm-3m", "property": "surface energy and work function", "of": {"face": "(1 1 1)", "terminations": ["Ni, with Nb at 0.86 Å beneath it as cut", "Al, with Ni at 0.86 Å beneath it as cut"]}, "method": {"name": "r²SCAN on a slab", "program": "dft", "known_error": "In our r²SCAN tests, work functions were 0.2 eV too low on average and up to 0.7 (37 faces of 16 crystals), and five elements' mean surface energies within 21% of measurement; compounds' are untested."}, "notes": ["The slab has no spin, so any moment that Ni would take up at the face is left out.", "The surface stress is rough: in our test on one face of a metal, it went from 0.8 to 1.9 N/m with the mesh and the thickness.", "The cut breaks 26.1 Ni–Al (2.58 Å), 19.6 Nb–Al (2.97 Å), 19.6 Ni–Ni (2.97 Å) and 13.1 Ni–Nb (2.58 Å) bonds per nm², for the two new faces together.", "The slab's two sides differ, so its energy and stress are their means, and any pair of numbers is in the order of the terminations.", "The slab is bare and stoichiometric. A learned potential (PET-OMat) chose its cut and starting positions, from which r²SCAN relaxed it, with its middle held. A reconstruction may have been missed, and no other thickness was tried.", "The remaining notes are on the crystal's structure and ground state.", "A real form can lie above another if it is made at high pressure or temperature. DFT can also misrank two forms, as r²SCAN puts rutile above anatase, and hcp Co above bcc."], "structure": {"cell": {"a": 5.948}, "sites": [["Ni", "8c", 0.25, 0.25, 0.25], ["Nb", "4a", 0, 0, 0], ["Al", "4b", 0.5, 0.5, 0.5]], "relaxed_in": "r²SCAN", "starting_structure": "a calculated one from the Materials Project", "slab": {"atoms": 20, "thickness_A": 17.2, "surface_cell": {"a": 4.21, "b": 4.21, "gamma": 120.0}}}, "values": {"mean_surface_energy_J_per_m2": 2.39, "work_function_eV": [4.61, 4.17], "mean_tensile_surface_stress_averaged_over_directions_N_per_m": 0.4, "outer_atoms_move_out_from_slab_middle_A": [{"Ni": -0.35}, {"Al": -0.21}]}, "ground_state": {"method": "r²SCAN", "program": "dft", "energy_above_hull_meV_per_atom": 19, "magnetic_order": "none"}, "notes_on_the_results": {"notes": ["Another cut of this face gives 2.22 J/m².", "The remaining notes are on the crystal's structure and ground state.", "The crystal lies 19 meV per atom above another structure of this formula, one from Alexandria in space group P6_3/mmc."]}, "run_times": {"this_property": ["The learned potential PET-OMat, first guess at the structure, which DFT may not use (4 atoms): 7 s on 4 vCPUs (Intel Xeon).", "The learned potential PET-OMat, screening and relaxations of candidate slabs, 3 runs (at most 112 atoms): from 33 s (1 face) to 81 s (7 faces) on 16 vCPUs (AMD EPYC), summing to 2.6 min.", "r²SCAN relaxation in a fixed cell, 5 runs (cell with vacuum): from 10 s (20 atoms, 81 k-points, 4 steps) to 47 s (40 atoms, 45 k-points, 5 steps) on 16 vCPUs (AMD EPYC), summing to 2.5 min.", "r²SCAN single point, 7 runs: from 13 s (20 atoms, 169 k-points, cell with vacuum) to 67 s (40 atoms, 91 k-points, cell with vacuum) on 16 vCPUs (AMD EPYC), summing to 4.1 min.", "r²SCAN single point, 3 runs (4 atoms): from 23 s (3,211 k-points) to 49 s (4,030 k-points) on 4 vCPUs (AMD EPYC), summing to 97 s.", "Together these used 2.6 vCPU-hours.", "These runs were for 5 cuts of its faces together."]}}